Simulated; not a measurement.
{"formula": "BaSc2Bi2", "space_group": "I4/mmm", "property": "optical response and colour of a metal", "method": {"name": "r²SCAN+rVV10", "program": "dft", "known_error": "In our tests on 21 metals, its reflectance near 633 nm missed the measured one by 4 percentage points in the median, but by 19 to 28 in copper, TiN and AuAl₂, and in an earlier test by 38 in VN."}, "notes": ["The spectrum is that of independent particles, without local fields or spin–orbit coupling. The free electrons' damping isn't calculated, but taken as 0.1 eV. The transitions between bands are smeared by 0.1 eV, and their lifetimes, which would smooth peaks and dips, are left out.", "A reflectance is a flat surface's at normal incidence, and the colour is that of its mirror reflection in daylight. They and ε are means over polarisations. The film is free-standing and has that mean ε, and the sunlight is AM1.5G. The sphere is far smaller than the wavelength, and a value for a range is a mean over photon energy. The dip is the lowest clear local minimum from 390 to 750 nm, and its place is only rough.", "These are the figures of the magnetic order that is given, and can change much with that order. The plasma energy and colour can be far off if the moments are false.", "The lowest plasmon is taken as the first energy at which ε₁ rises through zero with an ε₂ under 2, or under 5 if that zero is sharp. The strongest peak of energy loss can lie far higher. Over 8 eV ε₁ often grazes zero, so the plasmon can be many eV wide, and another zero could have counted. Its energy hasn't been tested against measurement.", "The remaining notes are on the crystal's structure and ground state.", "r²SCAN+rVV10 can give a metal moments that are too large, or that the real one lacks, and can choose the wrong order."], "values": {"unscreened_plasma_energy_of_free_electrons_eV": 2.36, "least_unscreened_plasma_energy_over_polarisations_eV": 2.2, "polarisation_of_plasmon_and_onset": "along c", "lowest_plasmon_eV": 11.06, "interband_onset_eV": null, "reflectance_percent": {"450 nm": 34, "550 nm": 37, "633 nm": 38, "650 nm": 37}, "permittivity_at_633_nm": {"ε1": 9.8, "ε2": 10}, "dip_in_reflectance": {"wavelength_nm": 500, "reflectance_percent": 32}, "interband_ε2": {"0.5 eV": 8.8, "0.75 eV": 6.5, "1 eV": 3.6, "1.25 eV": 4.2, "1.5 eV": 5.9, "2 eV": 11, "3 eV": 9.4, "5 eV": 9.2}, "colour_CIELAB": {"L*": 67, "a*": 3, "b*": 4, "C*": 5}, "sunlight_absorbed_by_an_opaque_piece_percent": 65, "daylight_through_a_10_nm_film_percent": 43, "width_of_hyperbolic_range_eV": 0.0, "absorption_of_a_small_sphere_in_water_um2_per_um3": {"400 to 700 nm": 12, "700 to 1350 nm": 4.0}, "mean_interband_ε2_from_800_to_2500_nm": 5.2}, "structure": {"cell": {"a": 4.679, "c": 14.843}, "sites": [["Ba", "2a", 0, 0, 0], ["Sc", "4d", 0, 0.5, 0.25], ["Bi", "4e", 0, 0, 0.3753]], "relaxed_in": "r²SCAN+rVV10", "starting_structure": "a calculated one from the Alexandria database"}, "ground_state": {"method": "r²SCAN+rVV10", "program": "dft", "energy_above_hull_meV_per_atom": 50, "magnetic_order": "ferromagnetic"}, "notes_on_the_results": {"notes": ["The free electrons' plasma energy is 2.36 eV (2.2 across c and 2.6 along c). The plasmon is given for light polarised along c, where the crystal conducts best. That polarisation's ε₁ first rises through zero at 0.80 eV, but with an ε₂ of 7.1 that is too damped to count as a plasmon. The lowest zero that is sharp, or has little loss, is the plasmon at 11.06 eV.", "Up to 8 eV, the mean ε₂ of the transitions between bands has local peaks of 11 at 2.0 eV and 12 at 3.5 eV. For light polarised along c, the ε₂ of the transitions between bands is already over 1 at 0.3 eV, the lowest energy that is looked at, so no onset is given. A clear window, in which it stays under 1 just above the plasmon, is looked for only where the plasmon lies under 5 eV.", "At 633 nm, depending on the polarisation, it reflects 34% across c and 44% along c, a contrast of 10 points.", "Between 0.5 and 5 eV, a small sphere of it in water absorbs with its most prominent peak at 0.80 eV, where its cross-section for each volume is 9.0 μm² per μm³ and ε is 0.08 + 7.1i for the polarisation that absorbs most. By 5 eV that cross-section has risen further, to 57. The sphere's plasmon needs ε₁ near −3.5 and a small ε₂.", "From 4.55 eV to 4.79 eV, ε₁ is negative for one polarisation and positive for another, and that is the widest of several such stretches. But to count as hyperbolic it has to be larger in size than ε₂ in both, and no such range is 0.05 eV wide. Within that stretch it comes nearest at 4.66 eV, where ε is −0.85 + 10i across c and 0.93 + 11i along c."]}, "run_times": {"this_property": ["r²SCAN+rVV10 single point with independent-particle optics (5 atoms, 576 k-points, 93 bands, k·p interpolation between the k-points, spin-polarised): 82 s on 4 vCPUs (AMD EPYC)."]}}